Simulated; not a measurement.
{"formula": "Tl2SnGeCl6", "space_group": "Cm", "property": "relaxed structure and formation energy", "method": {"name": "r²SCAN+rVV10", "program": "our DFT code"}, "notes": ["A learned potential took the relaxation's first steps, and DFT finished it. No distortion of lower symmetry was looked for, except any that an order of spins or orbitals brings, so the crystal may be unstable against one.", "The values with spin–orbit coupling rest on a further run, with no atom moved. All the others leave it out. In our tests on six compounds, our DFT code and VASP differed by 0.01 eV per atom on average in the coupling's effect on the formation energy.", "The hull is built from a list of measured and predicted phases of these elements, in the same method. Most of those were relaxed by a learned potential and then loosely by DFT, which in a few left the potential's cell as it was.", "Without spin–orbit coupling, which lowers free atoms of Tl, Pb, Bi and Po, the cohesive energy is too high.", "A label such as Tl1 counts that element's sites, in the structure's order.", "The formation energy is relative to hcp Tl, grey Sn, diamond Ge and Cl₂ molecules.", "Our list of phases has no other structure of this formula, so none was compared.", "Without spin–orbit coupling, the gap in r²SCAN+rVV10 of a halide of Tl or Pb is typically about 10% too narrow.", "With spin–orbit coupling a gap in r²SCAN+rVV10 is usually too narrow, so it needn't be nearer the real one than the gap without."], "caution": "Some of these results are doubtful; see the notes after them.", "values": {"formation_energy_eV_per_atom": -1.113, "energy_above_hull_meV_per_atom": 65, "cohesive_energy_eV_per_atom": 3.12, "band_gap_eV": 3.17, "gap_is_direct": false, "least_direct_gap_eV": 3.18, "density_g_per_cm3": 4.37, "volume_Å3_per_atom": 30.9, "magnetic_order": "none", "formation_energy_with_spin_orbit_eV_per_atom": -1.073, "band_gap_with_spin_orbit_eV": 3.0, "least_direct_gap_with_spin_orbit_eV": 3.04, "dimensions_of_bonding": 3, "is_polar": true, "nearest_neighbours_Å": {"Ge–Cl": 2.33, "Sn–Cl": 2.55, "Tl–Cl": 3.14}, "neighbours": {"Tl1": "7 Cl (5 at 3.14 to 3.31 and 2 at 3.72 Å) and 1 Sn at 3.62 Å [2 more Cl at 4.33 Å]", "Tl2": "9 Cl at 3.24 to 3.69 Å", "Sn": "6 Cl (3 at 2.55 to 2.56 and 3 at 3.10 to 3.21 Å) and 1 Tl at 3.62 Å", "Ge": "3 Cl (1 at 2.33 and 2 at 2.37 Å) [GeCl₃ trigonal pyramid]", "Cl1": "1 Ge at 2.33 Å, 1 Sn at 3.21 Å and 3 Tl (1 at 3.30 and 2 at 3.69 Å)", "Cl2": "1 Sn at 2.55 Å and 3 Tl (1 at 3.24 and 2 at 3.72 Å)", "Cl3": "1 Ge at 2.37 Å, 1 Sn at 3.10 Å and 2 Tl at 3.31 and 3.39 Å", "Cl4": "1 Sn at 2.56 Å and 3 Tl (1 at 3.14, 1 at 3.35 and 1 at 3.52 Å)"}, "lowest_mixture_of_other_formulas": [{"formula": "Tl2SnCl6", "space_group": "Fm-3m", "share_of_atoms": 0.9, "formation_energy_eV_per_atom": -1.31, "structure_is_from": "the Materials Project"}, {"formula": "Ge", "share_of_atoms": 0.1}], "energy_above_that_mixture_meV_per_atom": 65}, "structure": {"cell": {"a": 15.984, "b": 7.373, "c": 8.105, "beta": 139.68}, "sites": [["Tl", "2a", 0, 0, 0], ["Tl", "2a", 0.4734, 0, 0.5469], ["Sn", "2a", 0.6988, 0, 0.3197], ["Ge", "2a", 0.185, 0, 0.767], ["Cl", "2a", -0.0245, 0, 0.5573], ["Cl", "2a", 0.4542, 0, -0.0823], ["Cl", "4b", 0.1283, 0.2379, 0.4982], ["Cl", "4b", 0.2, 0.2419, 0.1105]], "relaxed_in": "r²SCAN+rVV10", "before_relaxation": {"source": "a calculated one from the Alexandria database", "space_group": "Cm", "cell": {"a": 14.035, "b": 7.351, "c": 8.794, "beta": 127.5}, "sites": [["Tl", "2a", 0, 0, 0], ["Tl", "2a", 0.4752, 0, 0.4738], ["Sn", "2a", 0.7365, 0, 0.3639], ["Ge", "2a", 0.2326, 0, 0.8419], ["Cl", "2a", 0.01, 0, 0.6545], ["Cl", "2a", 0.4987, 0, 0.1483], ["Cl", "4b", 0.2362, 0.2422, 0.6651], ["Cl", "4b", 0.2371, 0.2445, 0.1619]]}}, "notes_on_the_results": {"notes": ["The crystal's relaxation moved far from the starting structure.", "Through its 7 Cl, Tl1 shares faces with 2 Tl and 2 Sn, edges with 1 Tl and 1 Ge, and corners with 4 Tl, 1 Sn and 1 Ge. Through its 9 Cl, Tl2 shares faces with 2 Tl and 1 Sn, edges with 1 Tl, 3 Sn and 2 Ge, and corners with 8 Tl. Through its 6 Cl, Sn shares faces with 3 Tl, edges with 3 Tl, and corners with 1 Tl and 3 Ge. Through its 3 Cl, Ge shares edges with 3 Tl, and corners with 1 Tl and 3 Sn.", "No moments survive from a start with parallel spins.", "The band gap is indirect, from a point near k = (0.6, 0, −0.01) to the zone-boundary point k = (1, 0, 0). At their nearest, the two edges' k-points lie 0.25 Å⁻¹ apart. The least direct gap lies at the zone-boundary point k = (1, 0, 0). Here k is in the reciprocal axes of the conventional cell."], "on_the_method": {"known_error": "On compounds with a large volume per atom in our tests, it missed measured formation enthalpies by 0.06 eV per atom and volumes by 1.7% on average. Its competing phases and elements may have used any of our builds. Put on one zero, their energies agreed within 0.13 meV per atom in nine of ten, but about one magnetic run in fifty ended in another state."}}, "run_times": {"relaxation_and_ground_state": ["The learned potential PET-MAD, first guess at the structure, which DFT may not use (10 atoms): 11 s on 4 vCPUs (AMD EPYC).", "Our DFT code, r²SCAN+rVV10 single point, 2 runs (10 atoms): 14 s (24 k-points) and 38 s (30 k-points, spin-polarised) on 4 vCPUs (Intel Xeon).", "Our DFT code, r²SCAN+rVV10 relaxation, 3 runs (10 atoms): from 8 s (30 k-points, 2 steps) to 31 s (30 k-points, 20 steps) on 16 vCPUs (Intel Xeon), summing to 50 s.", "Our DFT code, r²SCAN+rVV10 single point with band energies (10 atoms, 30 k-points, bands at 78 k-points): 16 s on 16 vCPUs (Intel Xeon).", "Our DFT code, r²SCAN+rVV10 single point with band energies (10 atoms, 30 k-points, bands at 15 k-points): 21 s on 4 vCPUs (Intel Xeon).", "Our DFT code, r²SCAN+rVV10+SOC single point with band energies, 2 runs (10 atoms, 24 k-points): 8 s (with a search for the band edges over many further k-points) and 16 s (bands at 11 k-points) on 16 vCPUs.", "Together these used 30 vCPU-minutes."]}}